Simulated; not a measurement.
{"formula": "C5H6ClN3", "space_group": "P2_1/c", "property": "refractive index and optical absorption", "method": {"name": "r²SCAN+rVV10 by independent particles, moved to HSE06's gap, without excitons, local fields, phonons or spin–orbit coupling", "program": "dft", "known_error": "In our tests on three crystals of molecules or rare-gas atoms the refractive index was 6 to 9% too high, partly because their relaxed cells are denser than the measured ones."}, "notes": ["Local fields, which are strong in a molecule or a molecular ion, would lower the index most along its bonds, and can halve the birefringence.", "The onsets rest on HSE06's gap, which is too narrow in such crystals, and leave out excitons, which lower a real edge and so take back much of that error, or reverse it. In our two tests, that gap lay 0.3 and 0.4 eV above the measured edge of absorption.", "Coordinates of k are in the reciprocal axes of the conventional cell.", "The remaining notes are on the crystal's structure and ground state.", "In a crystal of molecules, the gap in r²SCAN+rVV10 was typically 35 to 45% narrower than by G₀W₀ in our tests."], "values": {"refractive_index_at_long_wavelengths": 1.77, "electronic_permittivity": 3.12, "refractive_index_at_589_nm": 1.81, "refractive_index_at_589_nm_by_polarisation": {"at 21° from a": 1.53, "along b": 1.87, "at 15° from c": 1.99}, "birefringence_at_long_wavelengths": 0.409, "birefringence_at_589_nm": 0.455, "abbe_number": 24, "onset_of_direct_absorption_at_1_per_μm_eV": 4.47, "onset_above_band_gap_eV": 0.2, "onset_of_direct_absorption_at_10_per_μm_eV": 4.53, "direct_absorption_at_589_nm_per_μm": 0, "efficiency_of_an_ideal_solar_cell_0.5_μm_thick_by_direct_absorption_percent": 0.0}, "structure": {"cell": {"a": 3.686, "b": 11.092, "c": 14.963, "beta": 95.8}, "sites": [["C", "4e", 0.1271, 0.0002, 0.2663], ["C", "4e", 0.1464, 0.09, 0.204], ["C", "4e", 0.2305, 0.2424, 0.5605], ["C", "4e", 0.2782, 0.0542, 0.1224], ["C", "4e", 0.3314, 0.6389, 0.6756], ["H", "4e", 0.0604, 0.7286, 0.935], ["H", "4e", 0.0675, 0.1822, 0.2162], ["H", "4e", 0.3038, 0.1991, 0.4995], ["H", "4e", 0.3808, 0.1986, 0.6183], ["H", "4e", 0.4221, 0.0998, -0.001], ["H", "4e", 0.4049, 0.7323, 0.6644], ["N", "4e", 0.2108, 0.615, 0.755], ["N", "4e", 0.3204, 0.1312, 0.0561], ["N", "4e", 0.3728, 0.5626, 0.6097], ["Cl", "4e", -0.0116, 0.0377, 0.3709]], "relaxed_in": "r²SCAN+rVV10", "starting_structure": "a measured one from the Crystallography Open Database"}, "ground_state": {"method": "r²SCAN+rVV10", "program": "dft", "energy_above_hull_meV_per_atom": 259, "magnetic_order": "none"}, "notes_on_the_results": {"notes": ["Every transition is moved up by 0.88 eV, which makes the least direct gap 4.46 eV, as in HSE06. The band gap in HSE06 is 4.27 eV, and without phonons nothing is absorbed between the two.", "The transition across r²SCAN+rVV10's least direct gap, at the zone-boundary point k = (0.5, 0, 0), is forbidden or nearly so: its Kane energy 2|p|²/m is under 0.01 eV. The first transition at that point whose mean Kane energy is 1 eV or more lies 0.76 eV higher. But absorption is strong just above that gap, so the transition across the least direct gap doesn't describe the edge.", "Some polarisation reaches 1 per μm at 4.46 eV, and at 4.62 eV all of them do, a spread of 0.15 eV. The first polarisation lies along b and the last along a, 90° apart.", "Up to 11 eV, the mean ε₂, smoothed by 0.1 eV, has 6 peaks, of which the lowest in energy and the most prominent are 1.5 at 4.7 eV, 4.7 at 5.3 eV, 4.6 at 6.2 eV and 2.6 at 6.8 eV.", "The remaining notes are on the crystal's structure and ground state.", "Its volume ends 7% smaller than in the measured structure from which it began. The calculation leaves out thermal and zero-point expansion.", "Another structure of this formula, in space group P2_1/c too, made of separate C₅H₆N₃Cl molecules whose atoms are bonded differently, lies 42 meV per atom below the crystal."]}, "run_times": {"this_property": ["HSE06 single point with band energies (60 atoms, 10 k-points, bands at 7 k-points): 26 s on 16 vCPUs (AMD EPYC).", "r²SCAN+rVV10 single point with independent-particle optics (60 atoms, 32 k-points, 242 bands, k·p interpolation between the k-points): 40 s on 16 vCPUs (AMD EPYC).", "r²SCAN+rVV10 single point with independent-particle optics (60 atoms, 32 k-points, 1 k-point for the optics, 91 empty bands): 33 s on 16 vCPUs (AMD EPYC).", "Together these used 26 vCPU-minutes."]}}